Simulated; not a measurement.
{"formula": "Zr4Al3", "space_group": "P6/mmm", "property": "electron–phonon coupling and superconductivity", "method": {"name": "Harmonic phonons and their coupling to the electrons by linear response in r²SCAN, without spin–orbit coupling, and then the isotropic Eliashberg equations, with an assumed μ* of 0.13, the conventional value (arXiv:cond-mat/9604124), which we take at the phonons' root mean square energy", "program": "dft", "known_error": "In our tests on 39 superconductors it gave 0.3 to 5.5 times the measured transition temperature, and typically 1.3 times, on 20 its λ was typically 1.5 times the value inferred from experiment, and a few metals that hardly superconduct, or don't, got transitions of up to 12 K."}, "notes": ["The mesh of phonons stands for a supercell 16 Å wide. The electrons' smearing of 0.4 eV, with which the phonons were calculated, can hide a weak charge-density wave. For the sums over the Fermi surface, the phonons and their coupling were interpolated onto a much denser mesh.", "A transition temperature of zero means that none was found down to 0.1 K."], "caution": "Some of these results are doubtful; see the notes after them.", "values": {"electron_phonon_coupling_lambda": 0.3, "lambda_by_the_element_that_moves": {"Zr": 0.25, "Al": 0.05}, "three_lowest_branches_share_of_lambda_percent": 14, "most_strongly_coupled_share_of_the_zone_that_gives_half_of_lambda_percent": 38, "superconducting_temperature_K": 0.0, "superconducting_temperature_at_other_mu_star_K": {"0.10": 0, "0.16": 0}, "superconducting_temperature_anisotropic_K": 0.0, "sommerfeld_coefficient_with_phonon_enhancement_mJ_per_K2_per_mol_of_formula_units": 9.8, "states_of_both_spins_at_fermi_level_per_eV_per_atom": 0.46, "plasma_energy_eV": 3.9, "root_mean_square_fermi_speed_1e6_m_per_s": 0.51, "coupling_weighted_logarithmic_mean_phonon_energy_meV": 20, "coupling_weighted_root_mean_square_phonon_energy_meV": 22, "lambda_times_mean_square_phonon_energy_meV2": 140, "phonon_energy_below_which_half_of_lambda_lies_meV": 19, "highest_phonon_energy_meV": 48}, "structure": {"cell": {"a": 5.441, "c": 5.392}, "sites": [["Zr", "2c", "1/3", "2/3", 0], ["Zr", "2e", 0, 0, 0.2391], ["Al", "3g", 0.5, 0, 0.5]], "relaxed_in": "r²SCAN", "starting_structure": "a calculated one from the Materials Project"}, "ground_state": {"method": "r²SCAN", "program": "dft", "energy_above_hull_meV_per_atom": 0, "magnetic_order": "none"}, "notes_on_the_results": {"notes": ["With an eighth of the points on the mesh for the Fermi surface, λ comes out within 1%. The full mesh's density of states is within 3% of the converged one. The phonons' own mesh wasn't refined. The phonons were calculated directly at none of the wavevectors that would double the primitive cell, so an instability there could be missed."]}, "run_times": {"this_property": ["r²SCAN single point, 2 runs (7 atoms): 6 s (5×5×5 k-mesh) and 9 s (9×9×9 k-mesh) on 4 vCPUs (AMD EPYC).", "r²SCAN relaxation (7 atoms, 7×7×7 k-mesh, 2 steps): 8 s on 4 vCPUs (AMD EPYC).", "r²SCAN DFPT electron–phonon coupling with its ground state, Boltzmann resistivity and Eliashberg equations (7 atoms, 6×6×6 k-mesh, 3×3×3 q-mesh, 16×16×16 fine k- and q-mesh): 59 min on 16 vCPUs (AMD EPYC).", "Together these used 16 vCPU-hours."]}}